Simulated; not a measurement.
{"material": "R-3c InF₃(10-14) on Fm-3m Cs₂TeBr₆(100)", "family": "junctions of semiconductors and insulators", "design": {"substrate": "Cs2TeBr6", "film": "InF3", "fit": 1}, "method": "One abrupt interface between two stoichiometric slabs in vacuum, at 0 K, with the film strained to the substrate. Indices are on the axes of each space group's standard setting. Each crystal was relaxed beforehand in r²SCAN+rVV10 in VASP. The learned potential PET-MAD ranked its faces and endings, and with D3 chose the arrangement, and but for magnetic metals and some other magnets set the film's thinning and inner displacements and each slab's far face, which DFT holds as they are. r²SCAN+rVV10 in our DFT code (PAW, 480 eV, dipole correction) relaxed up to 6 Å on each side of the interface, and the same atoms of each slab alone, for up to three pairs of endings. The values are those of the pair with the highest work of separation less the cost of its two cuts, which is the potential's less what the bare slabs gain in DFT. Band edges are those of the unstrained bulk crystals in HSE06, plus any spin–orbit shift from r²SCAN in VASP, lined up by the atoms' potentials in each slab's middle, and followed to the interface along any field there.", "check_against_measurements": {"summary": "The valence offsets were compared with published measurements on 103 pairs, whatever face was measured, and the conduction offsets on 40, many of them derived from measured gaps. They were 0.91 and 0.93 eV off (root mean square). Half of the valence offsets were within 0.38 eV, but 19 missed by over 1 eV, and the worst by 3.9 eV. Sorted afterwards, those with a face that is said to be made neutral by a partly filled plane, or with a warning of a field, did no better than predicting no change, and those with a gap of over 6 eV were about 1.2 eV off. The work and the dipole are unchecked. About a fifth of the library was added after this comparison: most of its magnets, ordered alloys and semimetals, every crystal of over 24 atoms, and those with Pr, Nd or a noble gas.", "properties": {"valence offset": {"bar": "missed, with a mean error in a change of 0.92 eV, against a bar of 0.35 and 1.76 for predicting no change", "least_change_taken_as_resolved": "0.95 eV"}, "conduction offset": {"bar": "missed, with a mean error in a change of 0.70 eV, against a bar of 0.35 and 1.42 for predicting no change", "least_change_taken_as_resolved": "0.95 eV"}}}, "known_limit": "Our DFT code often warns that a k-mesh, which is shifted off Γ, lacks the crystal's symmetry. For 107 bulk crystals with that warning, the HSE06 gaps were within 0.1 eV of VASP's. Its effect on the slabs is untested.", "warnings": ["Nothing tests how far the two crystals would react in time, or whether this interface could be grown. Other faces, endings or oxygen contents can give very different values."], "caution": "Some of these results are doubtful; see the notes after them.", "substrate": {"formula": "Cs2TeBr6", "space_group": "Fm-3m", "lattice_lengths_A": [10.878, 10.878, 10.878], "face": "(100)", "cells_in_the_ending": 1, "outer_planes_before_relaxing": "CsBr, TeBr₄ at 2.7 Å (the cut goes through a plane of Cs₂Br₂, and leaves it partly filled, with CsBr)", "on_the_relaxed_bare_face": "each element's outermost atom lies at a depth of 0.0 Å for Br, 0.4 Å for Cs and 2.7 Å for Te", "hse06_gap_eV": 2.44, "r2scan_rvv10_gap_without_spin_orbit_coupling_eV": 2.11, "spin_orbit_coupling_included": true, "bare_ionisation_energy_eV": 5.43, "bare_electron_affinity_eV": 3.0}, "film": {"formula": "InF3", "space_group": "R-3c", "lattice_lengths_A": [5.083, 5.083, 14.821], "face": "(10-14)", "cells_in_the_ending": 1, "outer_planes_before_relaxing": "F₂, In₂F₂ at 1.0 Å, F₂ at 1.9 Å, F₂ at 2.8 Å", "on_the_relaxed_bare_face": "each element's outermost atom lies at a depth of 0.0 Å for F and 1.5 Å for In", "note": "The lattice lengths are the unstrained crystal's, and the bare levels the strained film's.", "hse06_gap_eV": 6.44, "r2scan_rvv10_gap_without_spin_orbit_coupling_eV": 5.04, "spin_orbit_coupling_included": true, "bare_ionisation_energy_eV": 11.8, "bare_electron_affinity_eV": 5.36}, "fit": "3 cells of InF₃(10-14) on 2 of Cs₂TeBr₆(100), with [20-2-1] along [011], in 118.3 Å² and 240 atoms; the film is strained by +0.9% and +0.3% in the plane and −0.2% along its normal", "values": {"valence_offset_eV": -3.81, "conduction_offset_eV": 0.19, "work_of_separation_J_per_m2": 0.43, "shortest_distance_across_A": 2.55, "interface_dipole_eV": 2.56, "alignment": "straddling (type I), with the lower conduction edge in Cs₂TeBr₆ and the higher valence edge in Cs₂TeBr₆"}, "standard_errors": {}, "definitions": {"valence_offset_eV": "The film's valence edge less the substrate's.", "conduction_offset_eV": "The film's conduction edge less the substrate's.", "work_of_separation_J_per_m2": "The energy to part the interface into two relaxed slabs, with the film still strained.", "shortest_distance_across_A": "The shortest distance between an atom of the substrate and one of the film.", "interface_dipole_eV": "How far joining raises the film's levels against the substrate's, from where a common vacuum level puts them."}, "search": ["the learned potential PET-MAD, with D3's dispersion, relaxed 32 placings, and has a work of separation of 0.47 J/m² for this one", "Cs₂TeBr₆ ends, before relaxing and in one cell of its face, in CsBr, TeBr₄ at 2.7 Å (the cut goes through a plane of Cs₂Br₂, and leaves it partly filled, with CsBr)", "InF₃ ends, before relaxing and in one cell of its face, in F₂, In₂F₂ at 1.0 Å, F₂ at 1.9 Å, F₂ at 2.8 Å"], "other_endings": [], "bonding": "shortest distance across 2.55 Å (In–Br, the film's atom first); contacts within 1.17 times their covalent radii and 0.7 Å of both atoms' shortest: In–Br 1.7 per nm² at 2.55–2.71 Å, F–Cs 5.9 per nm² at 2.81–3.35 Å", "structure": {"cell_A": [[7.692, 0.0, 0.0], [0.0, 15.384, 0.0], [0.0, 0.0, 57.6]], "symbols": "Cs Br Te Br Br Br Br Br Cs Cs Br Te Br Br Br Br Br Cs Cs Br Te Br Br Br Br Br Cs Cs Br Te Br Br Br Br Br Cs Cs Br Te Br Br Br Br Br Cs Cs Br Te Br Br Br Br Br Cs Cs Br Te Br Br Br Br Br Cs Cs Br Te Br Br Br Br Br Cs F F In In F F F F F F In In F F F F F F In In F F F F F F In In F F F F F F In In F F F F F F In In F F F F F F In In F F F F F F In In F F F F F F In In F F F F F F In In F F F F F F In In F F F F F F In In F F F F F F In In F F F F F F In In F F F F F F In In F F F F F F In In F F F F F F In In F F F F F F In In F F F F F F In In F F F F F F In In F F F F F F In In F F F F", "substrate_atoms": 72, "positions_from_the_learned_potential_A": [[3.85, 0.0, 7.66], [3.85, 3.85, 7.22], [3.85, 3.85, 9.97], [1.93, 5.76, 10.04], [5.76, 1.92, 10.03], [1.93, 1.93, 10.03], [5.77, 5.76, 10.03], [3.86, 3.85, 12.68], [0.01, 3.84, 12.73], [3.85, 15.38, 12.78], [0.0, 15.38, 12.76], [0.0, 0.0, 15.48], [5.77, 1.92, 15.48], [1.92, 5.77, 15.48], [5.77, 5.77, 15.48], [1.92, 1.92, 15.48], [0.0, 0.0, 18.2], [3.85, 0.0, 18.2], [0.0, 3.85, 18.2], [3.85, 3.85, 18.21], [3.85, 3.85, 20.92], [1.93, 5.77, 20.92], [5.77, 1.93, 20.92], [1.93, 1.93, 20.92], [5.77, 5.77, 20.92], [3.85, 3.87, 23.6], [0.03, 4.02, 23.72], [3.84, 15.37, 23.63], [0.0, 15.35, 23.69], [7.64, 0.03, 26.27], [5.81, 1.96, 26.08], [1.98, 5.78, 26.38], [5.85, 5.69, 26.56], [1.91, 1.86, 26.14], [0.08, 7.68, 29.27], [0.64, 3.68, 29.03], [3.85, 7.69, 7.66], [3.85, 11.54, 7.22], [3.85, 11.54, 9.97], [1.93, 13.46, 10.04], [5.76, 9.61, 10.03], [1.93, 9.62, 10.03], [5.77, 13.46, 10.03], [3.86, 11.54, 12.68], [0.01, 11.53, 12.73], [3.85, 7.69, 12.78], [0.0, 7.69, 12.76], [0.0, 7.69, 15.48], [5.77, 9.61, 15.48], [1.92, 13.46, 15.48], [5.77, 13.46, 15.48], [1.92, 9.61, 15.48], [0.0, 7.69, 18.2], [3.85, 7.69, 18.2], [0.0, 11.54, 18.2], [3.85, 11.54, 18.21], [3.85, 11.54, 20.92], [1.93, 13.46, 20.92], [5.77, 9.62, 20.92], [1.93, 9.62, 20.92], [5.77, 13.46, 20.92], [3.84, 11.52, 23.61], [7.68, 11.32, 23.77], [3.86, 7.68, 23.92], [7.65, 7.66, 23.78], [7.69, 7.63, 26.61], [5.75, 9.52, 26.5], [1.87, 13.52, 26.24], [5.73, 13.53, 26.16], [1.89, 9.61, 26.43], [6.79, 0.4, 29.23], [7.67, 11.71, 28.75], [2.09, 11.82, 50.38], [6.05, 14.73, 50.32], [5.39, 10.65, 48.84], [1.52, 10.77, 48.86], [7.28, 11.54, 48.7], [3.44, 15.05, 48.77], [0.82, 14.18, 47.94], [4.67, 12.37, 47.94], [5.71, 14.9, 46.99], [1.88, 11.65, 47.01], [1.08, 13.29, 46.04], [4.92, 13.24, 46.04], [3.01, 14.05, 46.04], [6.86, 12.49, 46.01], [4.18, 11.56, 45.1], [0.35, 14.98, 45.1], [1.39, 12.39, 44.19], [5.22, 14.16, 44.2], [4.47, 10.7, 43.23], [0.63, 10.7, 43.23], [6.4, 11.49, 43.24], [2.55, 15.05, 43.22], [7.56, 14.15, 42.26], [3.73, 12.38, 42.26], [4.76, 14.95, 41.36], [0.9, 11.59, 41.37], [0.16, 13.27, 40.4], [4.0, 13.27, 40.4], [2.09, 14.06, 40.41], [5.92, 12.49, 40.4], [3.24, 11.59, 39.43], [7.11, 14.94, 39.43], [0.45, 12.39, 38.54], [4.28, 14.16, 38.54], [3.54, 10.7, 37.57], [7.38, 10.7, 37.57], [5.46, 11.49, 37.58], [1.61, 15.05, 37.57], [6.62, 14.15, 36.61], [2.79, 12.38, 36.6], [3.91, 14.98, 35.71], [0.02, 11.53, 35.73], [7.12, 13.28, 34.85], [3.24, 13.26, 34.79], [1.32, 14.13, 34.82], [5.17, 12.49, 34.75], [2.21, 11.59, 34.09], [6.23, 14.79, 33.75], [7.6, 12.26, 33.11], [3.39, 14.09, 32.88], [2.26, 10.88, 32.17], [6.18, 11.2, 32.04], [4.21, 11.54, 32.46], [0.88, 14.77, 31.94], [6.14, 13.29, 31.28], [2.14, 12.03, 30.57], [2.09, 1.57, 50.38], [6.05, 4.47, 50.32], [5.39, 0.4, 48.84], [1.52, 0.51, 48.86], [7.28, 1.28, 48.7], [3.44, 4.8, 48.77], [0.82, 3.93, 47.94], [4.67, 2.11, 47.94], [5.71, 4.64, 46.99], [1.88, 1.4, 47.01], [1.08, 3.04, 46.04], [4.92, 2.98, 46.04], [3.01, 3.8, 46.04], [6.86, 2.23, 46.01], [4.18, 1.31, 45.1], [0.35, 4.72, 45.1], [1.39, 2.13, 44.19], [5.22, 3.9, 44.2], [4.47, 0.45, 43.23], [0.63, 0.45, 43.23], [6.4, 1.24, 43.24], [2.55, 4.79, 43.22], [7.56, 3.89, 42.26], [3.73, 2.12, 42.26], [4.76, 4.7, 41.36], [0.9, 1.34, 41.37], [0.16, 3.01, 40.4], [4.0, 3.01, 40.4], [2.09, 3.8, 40.41], [5.92, 2.23, 40.4], [3.24, 1.33, 39.43], [7.11, 4.69, 39.43], [0.45, 2.13, 38.54], [4.28, 3.9, 38.54], [3.54, 0.45, 37.57], [7.38, 0.45, 37.57], [5.46, 1.24, 37.58], [1.61, 4.79, 37.57], [6.62, 3.89, 36.61], [2.79, 2.12, 36.6], [3.78, 4.75, 35.66], [7.68, 1.27, 35.68], [6.89, 2.89, 34.7], [3.05, 3.05, 34.79], [1.1, 3.74, 34.62], [4.94, 2.21, 34.71], [2.36, 1.36, 33.79], [6.16, 4.56, 33.7], [7.09, 1.82, 32.82], [3.4, 3.85, 32.86], [2.66, 0.42, 32.0], [6.58, 15.34, 31.79], [4.66, 0.75, 31.6], [0.76, 4.98, 31.86], [5.99, 4.53, 30.45], [2.08, 1.67, 30.59], [2.09, 6.69, 50.38], [6.05, 9.6, 50.32], [5.39, 5.52, 48.84], [1.52, 5.64, 48.86], [7.28, 6.41, 48.7], [3.44, 9.92, 48.77], [0.82, 9.06, 47.94], [4.67, 7.24, 47.94], [5.71, 9.77, 46.99], [1.88, 6.53, 47.01], [1.08, 8.16, 46.04], [4.92, 8.11, 46.04], [3.01, 8.92, 46.04], [6.86, 7.36, 46.01], [4.18, 6.43, 45.1], [0.35, 9.85, 45.1], [1.39, 7.26, 44.19], [5.22, 9.03, 44.2], [4.47, 5.58, 43.23], [0.63, 5.58, 43.23], [6.4, 6.36, 43.24], [2.55, 9.92, 43.22], [7.56, 9.02, 42.26], [3.73, 7.25, 42.26], [4.76, 9.82, 41.36], [0.9, 6.47, 41.37], [0.16, 8.14, 40.4], [4.0, 8.14, 40.4], [2.09, 8.93, 40.41], [5.92, 7.36, 40.4], [3.24, 6.46, 39.43], [7.11, 9.81, 39.43], [0.45, 7.26, 38.54], [4.28, 9.03, 38.54], [3.54, 5.58, 37.57], [7.38, 5.58, 37.57], [5.46, 6.36, 37.58], [1.61, 9.92, 37.57], [6.62, 9.02, 36.61], [2.79, 7.25, 36.6], [3.82, 9.82, 35.68], [7.58, 6.49, 35.67], [6.84, 8.21, 34.73], [3.01, 8.18, 34.74], [1.09, 8.95, 34.71], [4.93, 7.4, 34.65], [2.3, 6.51, 33.69], [6.11, 9.82, 33.64], [7.24, 7.33, 32.84], [3.0, 9.04, 32.78], [2.77, 5.57, 31.93], [6.48, 5.64, 31.99], [4.6, 6.53, 32.03], [0.4, 10.17, 31.65], [5.66, 10.44, 30.29], [2.74, 5.5, 29.98]], "relaxed_positions_A": [[3.85, 0.0, 7.66], [3.85, 3.85, 7.22], [3.85, 3.85, 9.97], [1.93, 5.76, 10.04], [5.76, 1.92, 10.03], [1.93, 1.93, 10.03], [5.77, 5.76, 10.03], [3.86, 3.85, 12.68], [0.01, 3.84, 12.73], [3.85, 15.38, 12.78], [0.0, 15.38, 12.76], [0.0, 0.0, 15.48], [5.77, 1.92, 15.48], [1.92, 5.77, 15.48], [5.77, 5.77, 15.48], [1.92, 1.92, 15.48], [0.0, 0.0, 18.2], [3.85, 0.0, 18.2], [0.0, 3.85, 18.2], [3.85, 3.85, 18.21], [3.85, 3.85, 20.92], [1.93, 5.77, 20.92], [5.77, 1.93, 20.92], [1.93, 1.93, 20.92], [5.77, 5.77, 20.92], [3.84, 3.88, 23.62], [0.01, 3.92, 23.62], [3.84, 15.37, 23.56], [0.02, 15.35, 23.62], [7.67, 0.02, 26.18], [5.81, 1.93, 26.04], [1.89, 5.74, 26.34], [5.76, 5.65, 26.42], [1.93, 1.85, 26.1], [-0.2, 7.32, 29.64], [0.58, 3.62, 28.97], [3.85, 7.69, 7.66], [3.85, 11.54, 7.22], [3.85, 11.54, 9.97], [1.93, 13.46, 10.04], [5.76, 9.61, 10.03], [1.93, 9.62, 10.03], [5.77, 13.46, 10.03], [3.86, 11.54, 12.68], [0.01, 11.53, 12.73], [3.85, 7.69, 12.78], [0.0, 7.69, 12.76], [0.0, 7.69, 15.48], [5.77, 9.61, 15.48], [1.92, 13.46, 15.48], [5.77, 13.46, 15.48], [1.92, 9.61, 15.48], [0.0, 7.69, 18.2], [3.85, 7.69, 18.2], [0.0, 11.54, 18.2], [3.85, 11.54, 18.21], [3.85, 11.54, 20.92], [1.93, 13.46, 20.92], [5.77, 9.62, 20.92], [1.93, 9.62, 20.92], [5.77, 13.46, 20.92], [3.83, 11.49, 23.63], [7.68, 11.4, 23.7], [3.8, 7.68, 23.82], [7.61, 7.66, 23.94], [7.6, 7.56, 26.58], [5.7, 9.47, 26.5], [1.91, 13.5, 26.15], [5.75, 13.51, 26.08], [1.83, 9.51, 26.49], [6.75, 0.33, 29.23], [7.66, 11.78, 28.67], [2.13, 11.87, 50.29], [6.09, 14.78, 50.24], [5.43, 10.7, 48.75], [1.56, 10.82, 48.77], [7.32, 11.59, 48.62], [3.48, 15.1, 48.68], [0.86, 14.24, 47.86], [4.71, 12.42, 47.86], [5.75, 14.95, 46.9], [1.92, 11.71, 46.93], [1.12, 13.34, 45.96], [4.96, 13.29, 45.96], [3.05, 14.1, 45.95], [6.9, 12.54, 45.93], [4.22, 11.61, 45.01], [0.39, 15.03, 45.02], [1.42, 12.44, 44.11], [5.26, 14.21, 44.11], [4.51, 10.76, 43.14], [0.67, 10.76, 43.14], [6.44, 11.54, 43.15], [2.59, 15.1, 43.14], [7.6, 14.2, 42.18], [3.77, 12.43, 42.17], [4.8, 15.0, 41.28], [0.94, 11.65, 41.29], [0.2, 13.32, 40.32], [4.04, 13.32, 40.32], [2.13, 14.11, 40.33], [5.96, 12.54, 40.31], [3.28, 11.64, 39.35], [7.15, 14.99, 39.35], [0.49, 12.44, 38.45], [4.32, 14.21, 38.46], [3.57, 10.76, 37.49], [7.42, 10.76, 37.49], [5.5, 11.54, 37.5], [1.65, 15.1, 37.48], [6.66, 14.2, 36.52], [2.83, 12.43, 36.52], [3.96, 14.99, 35.65], [0.05, 11.62, 35.68], [7.18, 13.36, 34.73], [3.3, 13.29, 34.7], [1.38, 14.17, 34.78], [5.23, 12.53, 34.64], [2.24, 11.61, 34.09], [6.24, 14.89, 33.73], [7.67, 12.23, 33.06], [3.39, 14.1, 32.8], [2.16, 10.96, 32.15], [6.15, 11.25, 31.99], [4.15, 11.53, 32.39], [0.83, 14.8, 32.02], [6.08, 13.34, 31.4], [2.01, 12.21, 30.64], [2.13, 1.62, 50.29], [6.09, 4.52, 50.24], [5.43, 0.45, 48.75], [1.56, 0.56, 48.77], [7.32, 1.34, 48.62], [3.48, 4.85, 48.68], [0.86, 3.98, 47.86], [4.71, 2.16, 47.86], [5.75, 4.69, 46.9], [1.92, 1.45, 46.93], [1.12, 3.09, 45.96], [4.96, 3.04, 45.96], [3.05, 3.85, 45.95], [6.9, 2.29, 45.93], [4.22, 1.36, 45.01], [0.39, 4.77, 45.02], [1.42, 2.18, 44.11], [5.26, 3.95, 44.11], [4.51, 0.5, 43.14], [0.67, 0.5, 43.14], [6.44, 1.29, 43.15], [2.59, 4.85, 43.14], [7.6, 3.95, 42.18], [3.77, 2.17, 42.17], [4.8, 4.75, 41.28], [0.94, 1.39, 41.29], [0.2, 3.06, 40.32], [4.04, 3.06, 40.32], [2.13, 3.85, 40.33], [5.96, 2.28, 40.31], [3.28, 1.38, 39.35], [7.15, 4.74, 39.35], [0.49, 2.18, 38.45], [4.32, 3.95, 38.46], [3.57, 0.5, 37.49], [7.42, 0.5, 37.49], [5.5, 1.29, 37.5], [1.65, 4.85, 37.48], [6.66, 3.95, 36.52], [2.83, 2.17, 36.52], [3.84, 4.78, 35.61], [7.68, 1.39, 35.63], [6.94, 3.02, 34.56], [3.1, 3.09, 34.69], [1.17, 3.81, 34.61], [5.01, 2.29, 34.67], [2.39, 1.37, 33.76], [6.31, 4.68, 33.51], [7.16, 1.86, 32.77], [3.44, 3.83, 32.78], [2.62, 0.44, 31.96], [6.54, 15.43, 31.75], [4.62, 0.84, 31.69], [0.88, 4.94, 31.82], [5.93, 4.25, 30.61], [2.01, 1.62, 30.52], [2.13, 6.75, 50.29], [6.09, 9.65, 50.24], [5.43, 5.58, 48.75], [1.56, 5.69, 48.77], [7.32, 6.46, 48.62], [3.48, 9.98, 48.68], [0.86, 9.11, 47.86], [4.71, 7.29, 47.86], [5.75, 9.82, 46.9], [1.92, 6.58, 46.93], [1.12, 8.21, 45.96], [4.96, 8.16, 45.96], [3.05, 8.98, 45.95], [6.9, 7.41, 45.93], [4.22, 6.49, 45.01], [0.39, 9.9, 45.02], [1.42, 7.31, 44.11], [5.26, 9.08, 44.11], [4.51, 5.63, 43.14], [0.67, 5.63, 43.14], [6.44, 6.42, 43.15], [2.59, 9.97, 43.14], [7.6, 9.07, 42.18], [3.77, 7.3, 42.17], [4.8, 9.88, 41.28], [0.94, 6.52, 41.29], [0.2, 8.19, 40.32], [4.04, 8.19, 40.32], [2.13, 8.98, 40.33], [5.96, 7.41, 40.31], [3.28, 6.51, 39.35], [7.15, 9.87, 39.35], [0.49, 7.31, 38.45], [4.32, 9.08, 38.46], [3.57, 5.63, 37.49], [7.42, 5.63, 37.49], [5.5, 6.42, 37.5], [1.65, 9.97, 37.48], [6.66, 9.07, 36.52], [2.83, 7.3, 36.52], [3.84, 9.84, 35.63], [7.65, 6.56, 35.64], [6.87, 8.24, 34.65], [3.02, 8.2, 34.63], [1.11, 9.0, 34.69], [4.95, 7.46, 34.62], [2.42, 6.52, 33.56], [6.11, 9.87, 33.6], [7.31, 7.33, 32.85], [2.94, 9.11, 32.72], [2.87, 5.55, 31.79], [6.62, 5.77, 31.67], [4.67, 6.55, 31.91], [0.34, 10.18, 31.59], [5.64, 10.58, 30.21], [2.82, 5.38, 29.84]], "largest_force_eV_per_A": 0.053}, "notes_on_the_results": {"warnings": ["Cs₂TeBr₆'s bare levels, and so the dipole, are those of its partly filled plane, and may be far from a real surface's. So may the line-up, where the crystals hardly bond.", "The joined cell has rearranged, moving an atom of F in InF₃ by 2.4 Å, and another search could end elsewhere.", "Alone, the slab of InF₃ has rearranged, moving an atom of F by 1.7 Å. Its bare levels are that slab's, and the work is measured against it.", "The calculated cell of InF₃ differs in shape from its measured one by over 5%, so the fit and the strains may not be the real crystal's."]}, "run_times": ["structure search with the learned potential PET-MAD and D3 (240 atoms): 568 s on 16 vCPUs (AMD EPYC).", "r²SCAN+rVV10 potentials and edges of a bulk crystal in our DFT code, 2 runs (8 to 9 atoms): 5 to 10 s each on 16 vCPUs (AMD EPYC).", "HSE06 band edges of a bulk crystal in our DFT code, 2 runs (8 to 9 atoms): 8 to 14 s each on 16 vCPUs (AMD EPYC, Intel Xeon).", "r²SCAN+rVV10 relaxation of a slab in our DFT code, 3 runs (72 to 240 atoms): 77 to 1,995 s each on 16 vCPUs (Intel Xeon).", "r²SCAN+rVV10 single point of a slab in our DFT code (240 atoms): 247 s on 60 vCPUs (AMD EPYC).", "r²SCAN+rVV10 single point of a slab in our DFT code, 2 runs (72 to 168 atoms): 73 to 137 s each on 16 vCPUs (Intel Xeon)."]}